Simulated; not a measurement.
{"formula": "PbI2", "space_group": "R-3m", "property": "lattice thermal conductivity", "of": {"temperature_K": 600}, "method": {"name": "the phonons' Boltzmann equation with three-phonon, four-phonon and isotope scattering, and wave-like tunnelling between branches, on forces from r²SCAN+rVV10", "program": "The DFT code, phono3py 4.13 and FourPhonon 1.3, with our own scripts for the force constants", "known_error": "In our tests near 300 K, some in PBEsol, crystals that were too anharmonic for this method or had imaginary modes came out at 0.3 to 4 times the measured value."}, "notes": ["Wavevectors q are in the reciprocal axes of the conventional cell.", "The vibrations are calculated without spin–orbit coupling, which can shift them with such heavy atoms.", "The remaining notes are on the crystal's structure and ground state.", "Without spin–orbit coupling, the gap in r²SCAN+rVV10 of a halide of Tl or Pb is typically about 10% too narrow.", "With spin–orbit coupling a gap in r²SCAN+rVV10 is usually too narrow, so it needn't be nearer the real one than the gap without."], "caution": "Some of these results are doubtful; see the notes after them.", "structure": {"cell": {"a": 4.561, "c": 21.282}, "sites": [["Pb", "3a", 0, 0, 0], ["I", "6c", 0, 0, 0.245]], "relaxed_in": "r²SCAN+rVV10", "starting_structure": "a measured one from the Crystallography Open Database"}, "values": {"conductivity_W_per_m_K": null}, "ground_state": {"method": "r²SCAN+rVV10", "program": "dft", "energy_above_hull_meV_per_atom": 0, "magnetic_order": "none"}, "notes_on_the_results": {"notes": ["The conductivity isn't settled, since in displacements as large as thermal motion's at 600 K the cubic forces are 40.3% of the harmonic ones, and we trust force constants of the lattice at rest only up to 30%. The fitted force constants give no imaginary phonon.", "Its phonons' widths are on average 11.8% of their frequencies, where we trust this perturbation theory only up to 8%. Without four-phonon scattering, whose calculated rates are unsure once they are so high, the mean width would be 5.8%. The solution itself came to 0.39 W/(m K), as a mean over directions. That and the figures below may be far off, and count as no values. In our tests, crystals that were too anharmonic mostly came out at 0.4 to 0.9 times their measured conductivities, but CuI at 4 times. The force constants were fitted to the forces in 96 randomly displaced supercells, with Born charges found by perturbation theory with r²SCAN.", "By direction, the solution came to 0.47 W/(m K) in the plane of a and b, and 0.24 along c. The lowest isn't settled, since much of it is tunnelling between modes, which this method overestimates across weakly bound layers or chains.", "The heat capacity is 0.97 MJ/(m³ K). In displacements as large as classical thermal motion's, the cubic forces are 40% of the harmonic ones. The strongest bonds set that figure, which says little of a loosely held atom. Over all the modes, most of which carry little heat, the phonons' widths are on average 11.8% of their frequencies, and would be 5.8% without four-phonon scattering. Four-phonon collisions make 35% of the scattering of those that carry the heat.", "Half of the heat is carried by phonons below 21 cm⁻¹, and nine tenths below 83, in a spectrum that reaches 126 and whose widest gap runs from 49 to 58. Half is carried by free paths of over 6.2 nm, in modes that hold 2.1% of the heat capacity. Half is carried by phonons that are faster than 1.0 km/s, and half by those that live longer than 5.0 ps. These medians follow whichever modes still carry the heat, so more scattering can raise them.", "By frequency, in steps of 10 cm⁻¹ from zero, the shares of the heat are 23, 25, 20, 13, 3, 0, 2, 2, 4 and 4%, with 4% above 100. By branch, counted from the lowest at each wavevector, the first 6 carry 18, 34, 33, 0, 3 and 0%, and the other 3 together 12%.", "These are the 8 modes with the largest shares of the heat on this mesh of 5,415 wavevectors, each with its number of equivalent wavevectors, its frequency, speed and lifetime, and their joint share: branch 3 at q = (1/19, 0, 0), ×6, 9 cm⁻¹, 2.0 km/s, 45 ps, 4.1%; branch 2 at q = (1/19, 0, 0), ×6, 5 cm⁻¹, 1.1 km/s, 120 ps, 2.9%; branch 3 at q = (0, 0, 1/5), ×2, 6 cm⁻¹, 1.8 km/s, 140 ps, 2.3%; branch 3 at q = (0, 1/19, 1/5), ×6, 11 cm⁻¹, 1.9 km/s, 22 ps, 1.5%; branch 2 at q = (1/19, 0, 1/5), ×6, 6 cm⁻¹, 1.0 km/s, 73 ps, 1.4%; branch 1 at q = (1/19, 0, 0), ×6, 4 cm⁻¹, 1.0 km/s, 56 ps, 1.3%; branch 1 at q = (1/19, 0, 1/5), ×6, 6 cm⁻¹, 1.00 km/s, 72 ps, 1.3%; branch 3 at q = (1/19, 0, 1/5), ×6, 10 cm⁻¹, 1.9 km/s, 21 ps, 1.3%. The modes nearest Γ also stand for the longer waves that the mesh misses, so their shares, and those of the lowest frequencies, depend on the mesh. The four-phonon rates are sampled at random, so the lifetime and share of a mode that is scattered mostly that way can be far off.", "It would be 56% higher without four-phonon scattering, the same with one isotope of each element, and 2% lower by relaxation times, which treat every collision as resisting the flow. Tunnelling between modes gives 17% of it, or 0.07 W/(m K), which is left out of the shares of the heat above. Our own correction for the longest sound waves, which phono3py's mesh samples poorly, gives 7% of the conductivity. In grains of 100 nm, whose walls scatter every phonon, it is 0.34 W/(m K), or 87% as much. That includes 0.07 W/(m K) of tunnelling, which was calculated again with the walls' scattering added to the modes' widths. Of the heat in those grains, tunnelling aside, half is carried below 23 cm⁻¹ and nine tenths below 86, and the lowest three branches carry 82%. Tunnelling isn't calculated again for the mean values without four-phonon scattering and with one isotope of each element, but is held at 0.07 W/(m K).", "By the fitted force constants, the lowest optical mode at Γ is 60 cm⁻¹, moving the atoms mostly perpendicular to c, with 55% of its kinetic energy on Pb and 45% on I; and the lowest mode of the waves that double the cell, at q = (0, 0, 3/2), is 15 cm⁻¹, moving the atoms mostly perpendicular to c, with 51% of its kinetic energy on Pb and 49% on I. Under 40 cm⁻¹ the fit can be off by tens of cm⁻¹, and can hide a weak instability. A mode can be low because its atoms are heavy, so these shares needn't show which atom is held most loosely.", "At 600 K its phonons are strongly damped. Heat then also shifts their frequencies, which is left out, and can change the value by a third or more.", "A separate calculation of its harmonic spectrum, by frozen waves, found no imaginary mode at its own wavevectors."]}, "run_times": {"this_property": ["Drawing of randomly displaced supercells: 1 s on 4 vCPUs (Intel Xeon).", "r²SCAN+rVV10 single point, 94 runs: from 10 s (24 atoms, 2 k-points) to 28 s (30 atoms, 4 k-points) on 4 vCPUs (AMD EPYC), summing to 29 min.", "r²SCAN+rVV10 single point, 6 runs: from 9 s (30 atoms, 6 k-points) to 13 s (30 atoms, 2×2×2 k-mesh) on 16 vCPUs (AMD EPYC), summing to 63 s.", "r²SCAN DFPT permittivity and Born charges with their ground state (3 atoms, 108 k-points, further k-points of its own for the field's response): 24 s on 4 vCPUs (AMD EPYC).", "phono3py and FourPhonon, phonon Boltzmann transport with three-phonon scattering and randomly sampled four-phonon processes, after a fit of force constants to given forces (3 atoms, 5,415 three-phonon q-points): 5.7 min on 16 vCPUs (AMD EPYC).", "Together these used 3.7 vCPU-hours."]}}